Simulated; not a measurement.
{"formula": "ZnSiP2", "space_group": "I-42d", "property": "stiffness", "units": {"bulk modulus": "GPa", "isotropic shear modulus": "GPa", "isotropic Young's modulus": "GPa", "elastic constant C₁₁": "GPa", "elastic constant C₁₂": "GPa", "elastic constant C₁₃": "GPa", "elastic constant C₃₃": "GPa", "elastic constant C₄₄": "GPa", "elastic constant C₆₆": "GPa"}, "notes": ["The starting structure is a calculated one from the Open Quantum Materials Database, with 8 atoms in the primitive cell.", "A method without structure_from relaxed the crystal itself. Its time sums all of its runs on this crystal, with any search of magnetic orders. A method with structure_from starts from that ground state, whose runs its time leaves out, and so does one with relaxed_again_from, which then relaxes the crystal by its own method. Runs on elements and free atoms, which many crystals share, are mostly left out too. Machines differ, so like runs' times can differ severalfold. K-points are counted before symmetry."], "calculated": {"learned potentials": [{"method": "PET-MAD, Reuss's bound at 300 K, on a structure that the potential relaxed and DFT didn't", "program": "the learned potential PET-MAD", "relaxed_again_from": "r²SCAN", "calculation": "quasi-harmonic phonons in a learned potential", "values": {"bulk modulus": 80.0}, "details": {"bulk modulus": "and 82.6 at 0 K without vibrations"}, "vCPU_hours": 0.18, "longest_run": "The learned potential PET-MAD, relaxation, and quasi-harmonic phonons in supercells (8-atom unit cell): 2.5 min on 4 vCPUs (AMD EPYC)"}, {"method": "PET-OMAD, Reuss's bound at 300 K, on a structure that the potential relaxed and DFT didn't", "program": "the learned potential PET-OMAD", "relaxed_again_from": "r²SCAN", "calculation": "quasi-harmonic phonons in a learned potential", "values": {"bulk modulus": 87.3}, "details": {"bulk modulus": "and 89.3 at 0 K without vibrations"}, "vCPU_hours": 0.13, "longest_run": "The learned potential PET-OMAD, relaxation, and quasi-harmonic phonons in supercells (8-atom unit cell): 1.8 min on 4 vCPUs (AMD EPYC)"}, {"method": "PET-OMat, Reuss's bound at 300 K, on a structure that the potential relaxed and DFT didn't", "program": "the learned potential PET-OMat", "relaxed_again_from": "r²SCAN", "calculation": "quasi-harmonic phonons in a learned potential", "values": {"bulk modulus": 81.1}, "details": {"bulk modulus": "and 84.1 at 0 K without vibrations"}, "vCPU_hours": 0.13, "longest_run": "The learned potential PET-OMat, relaxation, and quasi-harmonic phonons in supercells (8-atom unit cell): 1.8 min on 4 vCPUs (AMD EPYC)"}], "the local density approximation": [{"method": "LDA", "program": "our DFT code", "structure_from": "LDA", "calculation": "small strains", "values": {"bulk modulus": 98.1, "isotropic shear modulus": 58.4, "isotropic Young's modulus": 146, "isotropic Poisson's ratio": 0.252, "elastic constant C₁₁": 152, "elastic constant C₁₂": 68.7, "elastic constant C₁₃": 72.5, "elastic constant C₃₃": 151, "elastic constant C₄₄": 75.4, "elastic constant C₆₆": 74.2}, "vCPU_hours": 0.1, "longest_run": "Our DFT code, LDA relaxation in a fixed cell for the elastic constants (8 atoms, 147 k-points, 5 steps): 55 s on 4 vCPUs (Intel Xeon)"}], "GGAs": [{"method": "AM05", "program": "VASP 6.6.1", "structure_from": "AM05", "calculation": "small strains", "values": {"bulk modulus": 90.9, "isotropic shear modulus": 55.9, "isotropic Young's modulus": 139, "isotropic Poisson's ratio": 0.245, "elastic constant C₁₁": 143, "elastic constant C₁₂": 62.3, "elastic constant C₁₃": 66.6, "elastic constant C₃₃": 141, "elastic constant C₄₄": 72.3, "elastic constant C₆₆": 70.7}}, {"method": "BLYP", "program": "our DFT code", "structure_from": "BLYP", "calculation": "small strains", "values": {"bulk modulus": 72.4, "isotropic shear modulus": 53.1, "isotropic Young's modulus": 128, "isotropic Poisson's ratio": 0.206, "elastic constant C₁₁": 123, "elastic constant C₁₂": 44.1, "elastic constant C₁₃": 48.7, "elastic constant C₃₃": 122, "elastic constant C₄₄": 67.6, "elastic constant C₆₆": 64.7}, "vCPU_hours": 0.13, "longest_run": "Our DFT code, BLYP relaxation in a fixed cell for the elastic constants (8 atoms, 147 k-points, 5 steps): 68 s on 4 vCPUs (Intel Xeon)"}, {"method": "PBE", "program": "our DFT code", "structure_from": "PBE", "calculation": "small strains", "values": {"bulk modulus": 84.4, "isotropic shear modulus": 53.9, "isotropic Young's modulus": 133, "isotropic Poisson's ratio": 0.237, "elastic constant C₁₁": 135, "elastic constant C₁₂": 56.3, "elastic constant C₁₃": 61.1, "elastic constant C₃₃": 133, "elastic constant C₄₄": 69.7, "elastic constant C₆₆": 67.5}, "vCPU_hours": 0.062, "longest_run": "Our DFT code, PBE relaxation in a fixed cell for the elastic constants (8 atoms, 147 k-points, 5 steps): 17 s on 4 vCPUs (AMD EPYC)"}, {"method": "PBEsol", "program": "our DFT code", "structure_from": "PBEsol", "calculation": "small strains", "values": {"bulk modulus": 92.7, "isotropic shear modulus": 55.4, "isotropic Young's modulus": 139, "isotropic Poisson's ratio": 0.251, "elastic constant C₁₁": 144, "elastic constant C₁₂": 64.4, "elastic constant C₁₃": 68.7, "elastic constant C₃₃": 142, "elastic constant C₄₄": 71.7, "elastic constant C₆₆": 70.2}, "vCPU_hours": 0.069, "longest_run": "Our DFT code, PBEsol relaxation in a fixed cell for the elastic constants (8 atoms, 147 k-points, 5 steps): 19 s on 4 vCPUs (AMD EPYC)"}, {"method": "PBEsol, Reuss's bound at 300 K, on the crystal relaxed again in that", "program": "Our DFT code; the learned potential PET-OMAD; the learned potential PET-MAD; the learned potential PET-OMat", "relaxed_again_from": "r²SCAN", "calculation": "quasi-harmonic phonons", "notes": ["Learned potentials only chose its wavevectors and screened its stability."], "values": {"bulk modulus": 90.2}, "details": {"bulk modulus": "and 92.8 at 0 K without vibrations"}, "vCPU_hours": 7.9, "longest_run": "Our DFT code, PBEsol single point (32 atoms, 48 k-points): 32 s on 16 vCPUs (Intel Xeon)"}, {"method": "revPBE", "program": "our DFT code", "structure_from": "revPBE", "calculation": "small strains", "values": {"bulk modulus": 79.8, "isotropic shear modulus": 52.7, "isotropic Young's modulus": 130, "isotropic Poisson's ratio": 0.229, "elastic constant C₁₁": 130, "elastic constant C₁₂": 51.8, "elastic constant C₁₃": 57.0, "elastic constant C₃₃": 128, "elastic constant C₄₄": 68.0, "elastic constant C₆₆": 65.5}, "vCPU_hours": 0.069, "longest_run": "Our DFT code, revPBE relaxation in a fixed cell for the elastic constants (8 atoms, 147 k-points, 5 steps): 18 s on 4 vCPUs (AMD EPYC)"}, {"method": "RPBE", "program": "our DFT code", "structure_from": "RPBE", "calculation": "small strains", "values": {"bulk modulus": 78.2, "isotropic shear modulus": 52.3, "isotropic Young's modulus": 128, "isotropic Poisson's ratio": 0.226, "elastic constant C₁₁": 128, "elastic constant C₁₂": 50.2, "elastic constant C₁₃": 55.5, "elastic constant C₃₃": 126, "elastic constant C₄₄": 67.5, "elastic constant C₆₆": 64.8}, "vCPU_hours": 0.073, "longest_run": "Our DFT code, RPBE relaxation in a fixed cell for the elastic constants (8 atoms, 147 k-points, 5 steps): 20 s on 4 vCPUs (AMD EPYC)"}], "GGAs with dispersion forces": [{"method": "BEEF-vdW", "program": "VASP 6.6.1", "structure_from": "BEEF-vdW", "calculation": "small strains", "values": {"bulk modulus": 83.5, "isotropic shear modulus": 54.5, "isotropic Young's modulus": 134, "isotropic Poisson's ratio": 0.232, "elastic constant C₁₁": 134, "elastic constant C₁₂": 54.8, "elastic constant C₁₃": 60.2, "elastic constant C₃₃": 132, "elastic constant C₄₄": 70.6, "elastic constant C₆₆": 68.5}}, {"method": "optB86b-vdW", "program": "VASP 6.6.1", "structure_from": "optB86b-vdW", "calculation": "small strains", "values": {"bulk modulus": 88.1, "isotropic shear modulus": 54.3, "isotropic Young's modulus": 135, "isotropic Poisson's ratio": 0.244, "elastic constant C₁₁": 138, "elastic constant C₁₂": 60.3, "elastic constant C₁₃": 64.8, "elastic constant C₃₃": 136, "elastic constant C₄₄": 70.7, "elastic constant C₆₆": 68.8}}, {"method": "optB88-vdW", "program": "VASP 6.6.1", "structure_from": "optB88-vdW", "calculation": "small strains", "values": {"bulk modulus": 84.7, "isotropic shear modulus": 54.4, "isotropic Young's modulus": 134, "isotropic Poisson's ratio": 0.235, "elastic constant C₁₁": 135, "elastic constant C₁₂": 56.6, "elastic constant C₁₃": 61.4, "elastic constant C₃₃": 133, "elastic constant C₄₄": 71.0, "elastic constant C₆₆": 68.4}}, {"method": "PBE+D3", "program": "our DFT code", "structure_from": "PBE+D3", "calculation": "small strains", "values": {"bulk modulus": 92.7, "isotropic shear modulus": 55.5, "isotropic Young's modulus": 139, "isotropic Poisson's ratio": 0.251, "elastic constant C₁₁": 144, "elastic constant C₁₂": 64.4, "elastic constant C₁₃": 69.2, "elastic constant C₃₃": 141, "elastic constant C₄₄": 72.7, "elastic constant C₆₆": 70.8}, "vCPU_hours": 0.076, "longest_run": "Our DFT code, PBE+D3 relaxation in a fixed cell for the elastic constants (8 atoms, 147 k-points, 5 steps): 21 s on 4 vCPUs (AMD EPYC)"}, {"method": "rev-vdW-DF2", "program": "VASP 6.6.1", "structure_from": "rev-vdW-DF2", "calculation": "small strains", "values": {"bulk modulus": 87.1, "isotropic shear modulus": 54.2, "isotropic Young's modulus": 135, "isotropic Poisson's ratio": 0.242, "elastic constant C₁₁": 137, "elastic constant C₁₂": 59.3, "elastic constant C₁₃": 63.8, "elastic constant C₃₃": 135, "elastic constant C₄₄": 70.6, "elastic constant C₆₆": 68.6}}, {"method": "revPBE+D3", "program": "our DFT code", "structure_from": "revPBE+D3", "calculation": "small strains", "values": {"bulk modulus": 96.9, "isotropic shear modulus": 55.5, "isotropic Young's modulus": 140, "isotropic Poisson's ratio": 0.26, "elastic constant C₁₁": 147, "elastic constant C₁₂": 68.9, "elastic constant C₁₃": 74.0, "elastic constant C₃₃": 144, "elastic constant C₄₄": 73.7, "elastic constant C₆₆": 71.6}, "vCPU_hours": 0.1, "longest_run": "Our DFT code, revPBE+D3 relaxation in a fixed cell for the elastic constants (8 atoms, 147 k-points, 5 steps): 48 s on 4 vCPUs (Intel Xeon)"}, {"method": "rVV10", "program": "VASP 6.6.1", "structure_from": "rVV10", "calculation": "small strains", "values": {"bulk modulus": 82.8, "isotropic shear modulus": 54.1, "isotropic Young's modulus": 133, "isotropic Poisson's ratio": 0.232, "elastic constant C₁₁": 133, "elastic constant C₁₂": 54.6, "elastic constant C₁₃": 59.8, "elastic constant C₃₃": 132, "elastic constant C₄₄": 70.5, "elastic constant C₆₆": 67.9}}, {"method": "vdW-DF-cx", "program": "VASP 6.6.1", "structure_from": "vdW-DF-cx", "calculation": "small strains", "values": {"bulk modulus": 91.0, "isotropic shear modulus": 54.3, "isotropic Young's modulus": 136, "isotropic Poisson's ratio": 0.251, "elastic constant C₁₁": 141, "elastic constant C₁₂": 63.4, "elastic constant C₁₃": 67.8, "elastic constant C₃₃": 139, "elastic constant C₄₄": 70.9, "elastic constant C₆₆": 69.0}}, {"method": "vdW-DF2", "program": "VASP 6.6.1", "structure_from": "vdW-DF2", "calculation": "small strains", "values": {"bulk modulus": 70.0, "isotropic shear modulus": 51.1, "isotropic Young's modulus": 123, "isotropic Poisson's ratio": 0.206, "elastic constant C₁₁": 118, "elastic constant C₁₂": 42.0, "elastic constant C₁₃": 47.9, "elastic constant C₃₃": 117, "elastic constant C₄₄": 65.9, "elastic constant C₆₆": 62.3}}, {"method": "vdW-DF3-opt2", "program": "VASP 6.6.1", "structure_from": "vdW-DF3-opt2", "calculation": "small strains", "values": {"bulk modulus": 88.3, "isotropic shear modulus": 54.4, "isotropic Young's modulus": 135, "isotropic Poisson's ratio": 0.244, "elastic constant C₁₁": 139, "elastic constant C₁₂": 60.5, "elastic constant C₁₃": 64.9, "elastic constant C₃₃": 136, "elastic constant C₄₄": 70.9, "elastic constant C₆₆": 69.0}}], "meta-GGAs": [{"method": "LAK", "program": "VASP 6.6.1", "structure_from": "LAK", "calculation": "small strains", "values": {"bulk modulus": 92.6, "isotropic shear modulus": 62.4, "isotropic Young's modulus": 153, "isotropic Poisson's ratio": 0.225, "elastic constant C₁₁": 152, "elastic constant C₁₂": 59.7, "elastic constant C₁₃": 65.1, "elastic constant C₃₃": 150, "elastic constant C₄₄": 80.0, "elastic constant C₆₆": 76.7}}, {"method": "MS2", "program": "VASP 6.6.1", "structure_from": "MS2", "calculation": "small strains", "values": {"bulk modulus": 97.6, "isotropic shear modulus": 59.9, "isotropic Young's modulus": 149, "isotropic Poisson's ratio": 0.245, "elastic constant C₁₁": 152, "elastic constant C₁₂": 66.8, "elastic constant C₁₃": 72.0, "elastic constant C₃₃": 152, "elastic constant C₄₄": 77.8, "elastic constant C₆₆": 76.1}}, {"method": "OFR2", "program": "VASP 6.6.1", "structure_from": "OFR2", "calculation": "small strains", "values": {"bulk modulus": 92.5, "isotropic shear modulus": 56.9, "isotropic Young's modulus": 142, "isotropic Poisson's ratio": 0.245, "elastic constant C₁₁": 145, "elastic constant C₁₂": 63.0, "elastic constant C₁₃": 68.1, "elastic constant C₃₃": 144, "elastic constant C₄₄": 73.8, "elastic constant C₆₆": 71.9}}, {"method": "revTPSS", "program": "VASP 6.6.1", "structure_from": "revTPSS", "calculation": "small strains", "values": {"bulk modulus": 88.9, "isotropic shear modulus": 53.2, "isotropic Young's modulus": 133, "isotropic Poisson's ratio": 0.251, "elastic constant C₁₁": 138, "elastic constant C₁₂": 61.5, "elastic constant C₁₃": 66.4, "elastic constant C₃₃": 135, "elastic constant C₄₄": 69.7, "elastic constant C₆₆": 67.4}}, {"method": "r²SCAN", "program": "our DFT code", "structure_from": "r²SCAN", "calculation": "small strains", "values": {"bulk modulus": 93.6, "isotropic shear modulus": 59.9, "isotropic Young's modulus": 148, "isotropic Poisson's ratio": 0.236, "elastic constant C₁₁": 149, "elastic constant C₁₂": 62.2, "elastic constant C₁₃": 67.9, "elastic constant C₃₃": 148, "elastic constant C₄₄": 77.6, "elastic constant C₆₆": 75.2}, "vCPU_hours": 0.1, "longest_run": "Our DFT code, r²SCAN relaxation in a fixed cell for the elastic constants (8 atoms, 147 k-points, 4 steps): 14 s on 4 vCPUs (AMD EPYC)"}, {"method": "r²SCAN", "program": "VASP 6.6.1", "structure_from": "r²SCAN", "calculation": "small strains", "values": {"bulk modulus": 93.8, "isotropic shear modulus": 60.3, "isotropic Young's modulus": 149, "isotropic Poisson's ratio": 0.235, "elastic constant C₁₁": 150, "elastic constant C₁₂": 62.1, "elastic constant C₁₃": 68.1, "elastic constant C₃₃": 148, "elastic constant C₄₄": 78.5, "elastic constant C₆₆": 75.7}}, {"method": "r²SCAN+D3", "program": "our DFT code", "structure_from": "r²SCAN+D3", "calculation": "small strains", "values": {"bulk modulus": 97.0, "isotropic shear modulus": 60.7, "isotropic Young's modulus": 151, "isotropic Poisson's ratio": 0.241, "elastic constant C₁₁": 153, "elastic constant C₁₂": 65.5, "elastic constant C₁₃": 71.1, "elastic constant C₃₃": 152, "elastic constant C₄₄": 78.9, "elastic constant C₆₆": 76.7}, "vCPU_hours": 0.19, "longest_run": "Our DFT code, r²SCAN+D3 relaxation in a fixed cell for the elastic constants (8 atoms, 147 k-points, 5 steps): 76 s on 4 vCPUs (Intel Xeon)"}, {"method": "r²SCAN+D4", "program": "our DFT code", "structure_from": "r²SCAN+D4", "calculation": "small strains", "values": {"bulk modulus": 96.3, "isotropic shear modulus": 60.5, "isotropic Young's modulus": 150, "isotropic Poisson's ratio": 0.24, "elastic constant C₁₁": 152, "elastic constant C₁₂": 64.9, "elastic constant C₁₃": 70.4, "elastic constant C₃₃": 151, "elastic constant C₄₄": 78.5, "elastic constant C₆₆": 76.3}, "vCPU_hours": 0.21, "longest_run": "Our DFT code, r²SCAN+D4 relaxation in a fixed cell for the elastic constants (8 atoms, 147 k-points, 5 steps): 26 s on 4 vCPUs (AMD EPYC)"}, {"method": "r²SCAN+rVV10", "program": "our DFT code", "structure_from": "r²SCAN+rVV10", "calculation": "small strains", "values": {"bulk modulus": 96.1, "isotropic shear modulus": 59.8, "isotropic Young's modulus": 149, "isotropic Poisson's ratio": 0.242, "elastic constant C₁₁": 151, "elastic constant C₁₂": 65.1, "elastic constant C₁₃": 70.6, "elastic constant C₃₃": 150, "elastic constant C₄₄": 77.8, "elastic constant C₆₆": 75.5}, "vCPU_hours": 0.44, "longest_run": "Our DFT code, r²SCAN+rVV10 relaxation in a fixed cell for the elastic constants (8 atoms, 147 k-points, 5 steps): 48 s on 16 vCPUs (AMD EPYC)"}, {"method": "r²SCAN, Reuss's bound at 300 K", "program": "Our DFT code; the learned potential PET-OMAD; the learned potential PET-MAD; the learned potential PET-OMat", "structure_from": "r²SCAN", "calculation": "quasi-harmonic phonons", "notes": ["Learned potentials only chose its wavevectors and screened its stability."], "values": {"bulk modulus": 91.1}, "details": {"bulk modulus": "and 93.7 at 0 K without vibrations"}, "vCPU_hours": 2.8, "longest_run": "Our DFT code, r²SCAN single point (32 atoms, 32 k-points): 37 s on 16 vCPUs (AMD EPYC)"}, {"method": "SCAN", "program": "VASP 6.6.1", "structure_from": "SCAN", "calculation": "small strains", "values": {"bulk modulus": 96.0, "isotropic shear modulus": 61.3, "isotropic Young's modulus": 152, "isotropic Poisson's ratio": 0.237, "elastic constant C₁₁": 153, "elastic constant C₁₂": 63.6, "elastic constant C₁₃": 69.7, "elastic constant C₃₃": 153, "elastic constant C₄₄": 79.3, "elastic constant C₆₆": 76.6}}], "hybrid functionals": [{"method": "B3LYP", "program": "our DFT code", "structure_from": "B3LYP", "calculation": "small strains in a hybrid", "notes": ["Our DFT code strained the relaxed crystal in B3LYP. Its stresses are corrected for a coarse k-mesh by runs of r²SCAN."], "values": {"bulk modulus": 82.8, "isotropic shear modulus": 58.3, "isotropic Young's modulus": 142, "isotropic Poisson's ratio": 0.215, "elastic constant C₁₁": 139, "elastic constant C₁₂": 51.3, "elastic constant C₁₃": 57.2, "elastic constant C₃₃": 137, "elastic constant C₄₄": 74.5, "elastic constant C₆₆": 71.2}, "vCPU_hours": 0.37, "longest_run": "Our DFT code, r²SCAN relaxation in a fixed cell for the elastic constants (8 atoms, 147 k-points, 4 steps): 17 s on 4 vCPUs (AMD EPYC)"}, {"method": "HSE06", "program": "our DFT code", "structure_from": "HSE06", "calculation": "small strains in HSE06", "notes": ["Our DFT code strained the relaxed crystal in HSE06. Its stresses are corrected for a coarse k-mesh by runs of r²SCAN."], "values": {"bulk modulus": 92.1, "isotropic shear modulus": 57.8, "isotropic Young's modulus": 143, "isotropic Poisson's ratio": 0.241, "elastic constant C₁₁": 147, "elastic constant C₁₂": 61.0, "elastic constant C₁₃": 67.4, "elastic constant C₃₃": 144, "elastic constant C₄₄": 74.7, "elastic constant C₆₆": 71.8}, "vCPU_hours": 1.3, "longest_run": "Our DFT code, HSE06 relaxation in a fixed cell for the elastic constants (8 atoms, 32 k-points, 4 steps): 80 s on 16 vCPUs (AMD EPYC)"}, {"method": "HSE06+D3", "program": "our DFT code", "structure_from": "HSE06+D3", "calculation": "small strains in HSE06", "notes": ["Our DFT code strained the relaxed crystal in HSE06+D3. Its stresses are corrected for a coarse k-mesh by runs of r²SCAN+rVV10."], "values": {"bulk modulus": 101, "isotropic shear modulus": 59.4, "isotropic Young's modulus": 149, "isotropic Poisson's ratio": 0.253, "elastic constant C₁₁": 156, "elastic constant C₁₂": 69.7, "elastic constant C₁₃": 75.5, "elastic constant C₃₃": 153, "elastic constant C₄₄": 77.7, "elastic constant C₆₆": 75.5}, "vCPU_hours": 1.7, "longest_run": "Our DFT code, HSE06+D3 relaxation in a fixed cell for the elastic constants (8 atoms, 32 k-points, 3 steps): 83 s on 16 vCPUs (AMD EPYC)"}, {"method": "HSEsol", "program": "our DFT code", "structure_from": "HSEsol", "calculation": "small strains in a hybrid", "notes": ["Our DFT code strained the relaxed crystal in HSEsol. Its stresses are corrected for a coarse k-mesh by runs of r²SCAN."], "values": {"bulk modulus": 97.9, "isotropic shear modulus": 59.4, "isotropic Young's modulus": 148, "isotropic Poisson's ratio": 0.248, "elastic constant C₁₁": 153, "elastic constant C₁₂": 66.8, "elastic constant C₁₃": 72.4, "elastic constant C₃₃": 151, "elastic constant C₄₄": 76.8, "elastic constant C₆₆": 74.6}, "vCPU_hours": 0.79, "longest_run": "Our DFT code, HSEsol relaxation in a fixed cell for the elastic constants (8 atoms, 32 k-points, 2 steps): 48 s on 16 vCPUs (Intel Xeon)"}, {"method": "PBE0", "program": "our DFT code", "structure_from": "PBE0", "calculation": "small strains in a hybrid", "notes": ["Our DFT code strained the relaxed crystal in PBE0. Its stresses are corrected for a coarse k-mesh by runs of r²SCAN."], "values": {"bulk modulus": 93.3, "isotropic shear modulus": 58.4, "isotropic Young's modulus": 145, "isotropic Poisson's ratio": 0.241, "elastic constant C₁₁": 148, "elastic constant C₁₂": 62.1, "elastic constant C₁₃": 68.3, "elastic constant C₃₃": 146, "elastic constant C₄₄": 75.5, "elastic constant C₆₆": 72.7}, "vCPU_hours": 0.37, "longest_run": "Our DFT code, r²SCAN relaxation in a fixed cell for the elastic constants (8 atoms, 147 k-points, 4 steps): 16 s on 4 vCPUs (AMD EPYC)"}, {"method": "r²SCAN0", "program": "our DFT code", "structure_from": "r²SCAN0", "calculation": "small strains in a hybrid", "notes": ["Our DFT code strained the relaxed crystal in r²SCAN0. Its stresses are corrected for a coarse k-mesh by runs of r²SCAN."], "values": {"bulk modulus": 97.5, "isotropic shear modulus": 61.5, "isotropic Young's modulus": 152, "isotropic Poisson's ratio": 0.239, "elastic constant C₁₁": 155, "elastic constant C₁₂": 64.4, "elastic constant C₁₃": 71.3, "elastic constant C₃₃": 153, "elastic constant C₄₄": 79.6, "elastic constant C₆₆": 76.6}, "vCPU_hours": 0.38, "longest_run": "Our DFT code, r²SCAN relaxation in a fixed cell for the elastic constants (8 atoms, 147 k-points, 4 steps): 16 s on 4 vCPUs (AMD EPYC)"}, {"method": "r²SCANh", "program": "our DFT code", "structure_from": "r²SCANh", "calculation": "small strains in a hybrid", "notes": ["Our DFT code strained the relaxed crystal in r²SCANh. Its stresses are corrected for a coarse k-mesh by runs of r²SCAN."], "values": {"bulk modulus": 95.2, "isotropic shear modulus": 60.6, "isotropic Young's modulus": 150, "isotropic Poisson's ratio": 0.237, "elastic constant C₁₁": 152, "elastic constant C₁₂": 63.2, "elastic constant C₁₃": 69.1, "elastic constant C₃₃": 150, "elastic constant C₄₄": 78.3, "elastic constant C₆₆": 75.8}, "vCPU_hours": 0.41, "longest_run": "Our DFT code, r²SCANh relaxation in a fixed cell for the elastic constants (8 atoms, 32 k-points, 2 steps): 18 s on 16 vCPUs (Intel Xeon)"}], "the RPA": [{"method": "RPA", "program": "VASP 6.6.1; our DFT code", "structure_from": "r²SCAN", "calculation": "the RPA on the bulk modulus", "uncertainty_of_the_calculation": {"bulk modulus": 5.0}, "values": {"bulk modulus": 94.5}}], "quantum Monte Carlo and coupled clusters": [{"method": "AFQMC, under hydrostatic pressure", "program": "Our DFT code; VASP 6.6.1", "structure_from": "r²SCAN", "calculation": "AFQMC on the volume", "qualified_as": {"bulk modulus": "in a supercell of 8 atoms, carried to the infinite crystal by the RPA"}, "uncertainty_of_the_calculation": {"bulk modulus": 7.0}, "notes": ["Our DFT code calculated the energy by auxiliary-field quantum Monte Carlo (AFQMC) at 17.11, 18.91 and 20.90 Å³ per atom, in a supercell of 8 atoms at one k-point, with a basis made from PBEsol's orbitals. VASP carried it to the infinite crystal by the random-phase approximation (RPA) on Hartree–Fock orbitals. The cell's shape changes as it does under a slight pressure in r²SCAN. At each volume, r²SCAN relaxed the atoms."], "values": {"bulk modulus": 97.7}}]}}